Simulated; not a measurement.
{"formula": "LuGeTe3", "space_group": "P-31m", "property": "relaxed structure and formation energy", "method": {"name": "r²SCAN+rVV10", "program": "dft", "known_error": "On layered crystals in our tests, it missed measured formation enthalpies by 0.08 eV per atom and volumes by 1.9% on average. Its competing phases and elements may have used any of our builds. Put on one zero, their energies agreed within 0.13 meV per atom in nine of ten, but about one magnetic run in fifty ended in another state."}, "notes": ["A learned potential took the relaxation's first steps, and DFT finished it. No distortion of lower symmetry was looked for, except any that an order of spins or orbitals brings, so the crystal may be unstable against one.", "The values with spin–orbit coupling rest on a further run, with no atom moved. All the others leave it out.", "The hull is built from a list of measured and predicted phases of these elements, in the same method. Most of those were relaxed by a learned potential and then loosely by DFT, which in a few left the potential's cell as it was.", "The formation energy is relative to hcp Lu (ferromagnetic in r²SCAN+rVV10, unlike the real metal; the moments lower that metal by about 25 meV per Lu atom), diamond Ge and trigonal Te.", "Our list of phases has no other structure of this formula, so none was compared.", "Without spin–orbit coupling, a narrow gap in r²SCAN+rVV10 of a compound of Sb, Te, Hg or Tl can be too wide as well as too narrow.", "With spin–orbit coupling a gap in r²SCAN+rVV10 is usually too narrow, so it needn't be nearer the real one than the gap without."], "structure": {"cell": {"a": 7.215, "c": 7.241}, "sites": [["Lu", "2c", "1/3", "2/3", 0], ["Ge", "2e", 0, 0, 0.1657], ["Te", "6k", 0.3442, 0, 0.265]], "relaxed_in": "r²SCAN+rVV10", "before_relaxation": {"source": "a guess, made by putting other elements into another crystal's structure, and relaxing or resizing it with learned potentials", "space_group": "P-31m", "cell": {"a": 7.258, "c": 7.467}, "sites": [["Lu", "2c", "1/3", "2/3", 0], ["Ge", "2e", 0, 0, 0.1608], ["Te", "6k", 0.3436, 0, 0.2573]]}}, "values": {"formation_energy_eV_per_atom": -0.819, "energy_above_hull_meV_per_atom": 0, "cohesive_energy_eV_per_atom": 4.05, "band_gap_eV": 0.83, "gap_is_direct": false, "least_direct_gap_eV": 1.23, "density_g_per_cm3": 6.41, "volume_Å3_per_atom": 32.65, "magnetic_order": "none", "formation_energy_with_spin_orbit_eV_per_atom": -0.812, "band_gap_with_spin_orbit_eV": 0.57, "least_direct_gap_with_spin_orbit_eV": 1.1, "dimensions_of_bonding": 2, "is_polar": false, "nearest_neighbours_Å": {"Ge–Ge": 2.4, "Ge–Te": 2.59, "Lu–Te": 3.05}, "neighbours": {"Lu": "6 Te at 3.05 Å [LuTe₆ octahedron, angles 85 to 97°]", "Ge": "1 Ge at 2.40 Å and 3 Te at 2.59 Å [GeTe₃, with angles of 113°]", "Te": "1 Ge at 2.59 Å and 2 Lu at 3.05 Å"}, "lowest_mixture_of_other_formulas": [{"formula": "Lu2Te3", "space_group": "Fddd", "share_of_atoms": 0.5, "formation_energy_eV_per_atom": -1.55, "structure_is_from": "the Materials Project"}, {"formula": "GeTe", "space_group": "R-3m", "share_of_atoms": 0.4, "formation_energy_eV_per_atom": -0.069, "structure_is_from": "Alexandria"}, {"formula": "Te", "share_of_atoms": 0.1}], "energy_above_that_mixture_meV_per_atom": -16}, "notes_on_the_results": {"notes": ["Through its 6 Te, Lu shares edges with 3 Lu, and corners with 6 Ge. Through its 3 Te, Ge shares corners with 6 Lu.", "The strongest bonds, judged by their lengths, form layers, and the shortest contact between those is Te–Te at 4.08 Å.", "The relaxed crystal is itself among the listed phases, one built by analogy with a form of InSiTe₃.", "No moments survive from a start with parallel spins.", "The band gap is indirect, from Γ to a point near k = (0.64, −0.32, 0.06). The least direct gap lies at a point near k = (0.62, −0.25, 0.12). Here k is in the reciprocal axes of the conventional cell."]}, "run_times": {"relaxation_and_ground_state": ["The learned potential PET-MAD, first guess at the structure, which DFT may not use (10 atoms): 16 s on 4 vCPUs (AMD EPYC).", "r²SCAN+rVV10 single point, 2 runs (10 atoms): 14 s (4×4×4 k-mesh) and 22 s (48 k-points, spin-polarised) on 4 vCPUs (Intel Xeon).", "r²SCAN+rVV10 relaxation (10 atoms, 48 k-points, 7 steps): 31 s on 4 vCPUs (Intel Xeon).", "r²SCAN+rVV10 relaxation (10 atoms, 5×5×5 k-mesh, 2 steps): 10 s on 16 vCPUs (Intel Xeon).", "r²SCAN+rVV10 single point with band energies, 3 runs (10 atoms, 81 k-points): from 9 s (bands at 42 k-points) to 15 s (bands at 46 k-points) on 16 vCPUs (Intel Xeon), summing to 39 s.", "r²SCAN+rVV10+SOC single point with band energies, 2 runs (10 atoms, 4×4×4 k-mesh): 20 s (with a search for the band edges over many further k-points) and 25 s (bands at 10 k-points) on 16 vCPUs (Intel Xeon).", "Together these used 31 vCPU-minutes."]}}